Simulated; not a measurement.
{"material": "monolayer WSSe (S side down) on Bi(01-12)", "family": "contacts to monolayer semiconductors", "design": {"channel": "S-down-WSSe", "contact": "Bi", "face": "(01-12)"}, "system": "monolayer WSSe (S side down) on Bi(01-12)", "channel": "WSSe (S side down)", "contact": "Bi", "contact_structure": "arsenic type", "contact_face": "(01-12)", "method": "One unstrained sheet on a slab of the contact, relaxed in r²SCAN+rVV10 by our DFT code, with 0.1 eV of Gaussian smearing, from a structure that the learned potential PET-MAD had chosen and relaxed. The Fermi level and the electrostatic potential are from r²SCAN+rVV10 single points in our DFT code. The work of separation is from r²SCAN+rVV10 single points on the whole and its two parts, in our DFT code. The free sheet's HSE06 band edges, from our DFT code, with corrections for spin–orbit coupling and the k-mesh from r²SCAN+rVV10 in VASP 6.6.1 (our patched build), are placed by the electrostatic potential at the sheet's innermost atoms. The values are the cells' weighted mean.", "check_against_measurements": {"summary": "Against published spectra of 18 monolayers on clean conductors (such as those of Bruix et al.), hole barriers were 0.20 eV off (root mean square, and 0.64 at worst), and the change from one channel to another 0.13 eV off, while three monolayer transistors' electron barriers (Xing et al. and Liu et al.) were 0.16 to 0.63 eV under the calculated ones. The change from one contact to another is much less sure: in those spectra it was 0.23 eV off, no better than predicting no change (0.20), and in devices, mostly of thicker flakes that were calculated as one sheet, it was 0.34 eV off against 0.42, a gain that rests on one laboratory's series, with only 5 of 14 large calculated changes measured at half their size or more. One more measured contact gave no result, as its relaxation didn't settle. A later comparison, with one spectrum each of MoSSe, WSSe, PtTe₂, phosphorene, arsenene and PbI₂ (such as that of Sakano et al.), was worse: their hole barriers were 0.38 eV off (0.73 for phosphorene), and a change of channel 0.41 eV, against 0.73 for predicting none. Beyond those, only the dichalcogenides of Mo and W, PtSe₂, InSe and GaSe were compared. The other properties, the metallic compounds and most of the other contacts weren't.", "properties": {"electron barrier": {"bar": "missed, with an error of 0.23 eV in a change of contact in spectra, against 0.20 for predicting no change, though it met the bar in devices and, over all the spectra, for a change of channel", "least_change_taken_as_resolved": "0.45 eV"}, "hole barrier": {"bar": "missed, with an error of 0.23 eV in a change of contact in spectra, against 0.20 for predicting no change, though it met the bar in devices and, over all the spectra, for a change of channel", "least_change_taken_as_resolved": "0.45 eV"}}, "failed": {"a barrier's change between two contacts, against spectra": "an error in a change of 0.23 eV, against a bar of 0.40 and 0.20 for predicting no change, though it beat that against devices"}}, "limits": "This is an ideal, clean and static contact to an undoped sheet, unlike a metal that is evaporated straight onto one. The free sheet's edges are moved rigidly, which leaves out the contact's screening of the gap and the mixing of their states. Barriers read from transistors can be far lower. Only pure Fe, Co and Ni have spin, and no charge density wave is looked for, though a contact's free top layer can relax into one. The sheet can shift one thin slab's work function by up to about 0.3 eV.", "notes": ["its edges are moved with the potential at its middle, so once carriers enter a band that lies on one side, the barriers can be off by about 0.3 eV"], "definitions": "The electron barrier is the sheet's conduction edge less the Fermi level, and the hole barrier the Fermi level less its valence edge. The spacing is between the two facing planes of atoms. The work of separation parts the two without letting either relax.", "free_sheet": {"structure": "Janus 2H", "lattice_A": [3.233, 3.233], "ionisation_energy_eV": 5.964, "electron_affinity_eV": 4.034}, "values": {"electron_barrier_eV": 0.402, "hole_barrier_eV": 1.528, "work_function_of_slab_underside_eV": 4.213, "vacuum_level_change_on_adding_sheet_eV": -0.471, "rigid_work_of_separation_J_per_m2": 0.345, "spacing_between_outer_planes_A": 3.321}, "cells": [{"contact_thickness": "6 planes", "contact_strains": [0.0373, -0.0321], "area_A2": 108.62, "weight": 0.5, "values": {"electron_barrier_eV": 0.579, "hole_barrier_eV": 1.351, "work_function_of_slab_underside_eV": 4.321, "vacuum_level_change_on_adding_sheet_eV": -0.395, "rigid_work_of_separation_J_per_m2": 0.352, "spacing_between_outer_planes_A": 3.396}, "largest_force_eV_per_A": 0.009, "structure_from_learned_potential": {"cell_A": [[6.466, 0.0, 0.0], [-3.233, 16.799, 0.0], [0.0, 0.0, 27.025]], "symbols": ["W", "S", "Se", "W", "S", "Se", "W", "S", "Se", "W", "S", "Se", "W", "S", "Se", "W", "S", "Se", "W", "S", "Se", "W", "S", "Se", "W", "S", "Se", "W", "S", "Se", "W", "S", "Se", "W", "S", "Se", "Bi", "Bi", "Bi", "Bi", "Bi", "Bi", "Bi", "Bi", "Bi", "Bi", "Bi", "Bi", "Bi", "Bi", "Bi", "Bi", "Bi", "Bi", "Bi", "Bi", "Bi", "Bi", "Bi", "Bi", "Bi", "Bi", "Bi", "Bi", "Bi", "Bi"], "positions_A": [[6.092, -0.061, 18.301], [6.091, 1.803, 16.766], [6.09, 1.807, 19.996], [9.328, -0.063, 18.304], [9.323, 1.799, 16.773], [9.325, 1.807, 19.996], [7.705, 2.737, 18.298], [7.708, 4.607, 16.783], [7.71, 4.6, 20.003], [6.091, 5.539, 18.309], [6.094, 7.413, 16.798], [6.092, 7.4, 20.017], [4.474, 8.34, 18.322], [4.479, 10.207, 16.802], [4.476, 10.205, 20.025], [10.94, 2.74, 18.295], [10.944, 4.612, 16.774], [10.941, 4.6, 20.002], [9.327, 5.54, 18.307], [9.328, 7.413, 16.793], [9.325, 7.398, 20.017], [7.708, 8.34, 18.322], [7.707, 10.209, 16.802], [7.711, 10.205, 20.025], [6.092, 11.14, 18.328], [6.093, 13.001, 16.801], [6.094, 13.012, 20.021], [4.476, 13.938, 18.319], [4.482, 15.797, 16.782], [4.477, 15.812, 20.006], [9.326, 11.14, 18.324], [9.329, 13.001, 16.789], [9.326, 13.01, 20.019], [7.711, 13.939, 18.316], [7.713, 15.796, 16.774], [7.712, 15.811, 20.005], [3.595, 3.599, 13.42], [0.318, 0.258, 13.436], [3.558, 10.328, 13.437], [0.32, 6.964, 13.424], [0.319, 13.679, 13.446], [0.481, 10.675, 13.493], [3.672, 7.327, 13.502], [3.71, 0.598, 13.507], [3.666, 14.055, 13.489], [0.494, 3.965, 13.521], [3.409, 0.183, 10.337], [3.409, 13.622, 10.337], [3.409, 6.902, 10.337], [0.176, 3.543, 10.337], [0.176, 10.262, 10.337], [0.399, 7.134, 10.241], [3.632, 3.774, 10.241], [0.399, 13.854, 10.241], [3.632, 10.494, 10.241], [0.399, 0.414, 10.241], [0.352, 13.805, 7.0], [3.585, 10.445, 7.0], [3.585, 3.726, 7.0], [0.352, 0.366, 7.0], [0.352, 7.085, 7.0], [0.575, 3.957, 7.194], [3.808, 0.597, 7.194], [0.575, 10.677, 7.194], [3.808, 7.317, 7.194], [-2.658, 14.037, 7.194]]}, "structure_after_dft": {"cell_A": [[6.466, 0.0, 0.0], [-3.233, 16.799, 0.0], [0.0, 0.0, 27.025]], "symbols": ["W", "S", "Se", "W", "S", "Se", "W", "S", "Se", "W", "S", "Se", "W", "S", "Se", "W", "S", "Se", "W", "S", "Se", "W", "S", "Se", "W", "S", "Se", "W", "S", "Se", "W", "S", "Se", "W", "S", "Se", "Bi", "Bi", "Bi", "Bi", "Bi", "Bi", "Bi", "Bi", "Bi", "Bi", "Bi", "Bi", "Bi", "Bi", "Bi", "Bi", "Bi", "Bi", "Bi", "Bi", "Bi", "Bi", "Bi", "Bi", "Bi", "Bi", "Bi", "Bi", "Bi", "Bi"], "positions_A": [[6.094, -0.059, 18.309], [6.092, 1.814, 16.777], [6.091, 1.803, 20.012], [9.326, -0.059, 18.314], [9.323, 1.813, 16.784], [9.326, 1.805, 20.015], [7.708, 2.743, 18.32], [7.711, 4.623, 16.808], [7.71, 4.595, 20.038], [6.094, 5.544, 18.348], [6.094, 7.418, 16.834], [6.091, 7.398, 20.064], [4.476, 8.34, 18.366], [4.48, 10.201, 16.832], [4.475, 10.209, 20.064], [10.941, 2.742, 18.316], [10.945, 4.624, 16.8], [10.943, 4.594, 20.035], [9.326, 5.542, 18.346], [9.322, 7.418, 16.831], [9.326, 7.397, 20.062], [7.707, 8.341, 18.371], [7.71, 10.201, 16.837], [7.711, 10.212, 20.067], [6.094, 11.139, 18.365], [6.092, 12.991, 16.817], [6.092, 13.021, 20.044], [4.476, 13.939, 18.333], [4.48, 15.797, 16.784], [4.476, 15.816, 20.016], [9.326, 11.137, 18.359], [9.323, 12.99, 16.806], [9.326, 13.018, 20.04], [7.708, 13.938, 18.333], [7.71, 15.795, 16.781], [7.711, 15.816, 20.015], [3.478, 3.537, 13.412], [0.256, 0.181, 13.416], [3.483, 10.258, 13.411], [0.263, 6.886, 13.409], [0.25, 13.628, 13.411], [0.454, 10.606, 13.353], [3.702, 7.234, 13.358], [3.702, 0.52, 13.359], [3.69, 13.962, 13.355], [0.452, 3.866, 13.358], [3.409, 0.183, 10.239], [3.409, 13.622, 10.239], [3.409, 6.902, 10.239], [0.176, 3.543, 10.239], [0.176, 10.262, 10.239], [0.399, 7.134, 10.268], [3.632, 3.774, 10.268], [0.399, 13.854, 10.268], [3.632, 10.494, 10.268], [0.399, 0.414, 10.268], [0.352, 13.805, 7.13], [3.585, 10.445, 7.13], [3.585, 3.726, 7.13], [0.352, 0.366, 7.13], [0.352, 7.085, 7.13], [0.575, 3.957, 7.105], [3.808, 0.597, 7.105], [0.575, 10.677, 7.105], [3.808, 7.317, 7.105], [-2.658, 14.037, 7.105]]}}, {"contact_thickness": "8 planes", "contact_strains": [0.0373, -0.0321], "area_A2": 108.62, "weight": 0.5, "values": {"electron_barrier_eV": 0.224, "hole_barrier_eV": 1.706, "work_function_of_slab_underside_eV": 4.104, "vacuum_level_change_on_adding_sheet_eV": -0.547, "rigid_work_of_separation_J_per_m2": 0.338, "spacing_between_outer_planes_A": 3.246}, "largest_force_eV_per_A": 0.026, "structure_from_learned_potential": {"cell_A": [[6.466, 0.0, 0.0], [-3.233, 16.799, 0.0], [0.0, 0.0, 30.249]], "symbols": ["W", "S", "Se", "W", "S", "Se", "W", "S", "Se", "W", "S", "Se", "W", "S", "Se", "W", "S", "Se", "W", "S", "Se", "W", "S", "Se", "W", "S", "Se", "W", "S", "Se", "W", "S", "Se", "W", "S", "Se", "Bi", "Bi", "Bi", "Bi", "Bi", "Bi", "Bi", "Bi", "Bi", "Bi", "Bi", "Bi", "Bi", "Bi", "Bi", "Bi", "Bi", "Bi", "Bi", "Bi", "Bi", "Bi", "Bi", "Bi", "Bi", "Bi", "Bi", "Bi", "Bi", "Bi", "Bi", "Bi", "Bi", "Bi", "Bi", "Bi", "Bi", "Bi", "Bi", "Bi"], "positions_A": [[2.683, 10.867, 21.533], [2.684, 12.717, 19.983], [2.683, 12.749, 23.21], [5.915, 10.866, 21.533], [5.916, 12.719, 19.986], [5.916, 12.749, 23.208], [4.298, 13.666, 21.502], [4.305, 15.528, 19.963], [4.302, 15.54, 23.187], [2.684, 16.468, 21.488], [2.682, 18.344, 19.97], [2.681, 18.324, 23.197], [1.064, 19.27, 21.506], [1.067, 21.152, 20.002], [1.065, 21.119, 23.228], [7.533, 13.667, 21.501], [7.538, 15.526, 19.959], [7.535, 15.539, 23.188], [5.92, 16.467, 21.488], [5.914, 18.343, 19.972], [5.916, 18.324, 23.196], [4.296, 19.268, 21.508], [4.299, 21.149, 20.009], [4.299, 21.119, 23.228], [2.68, 22.069, 21.541], [2.683, 23.938, 20.027], [2.681, 23.93, 23.249], [1.064, 24.868, 21.552], [1.067, 26.722, 20.015], [1.066, 26.744, 23.239], [5.916, 22.07, 21.54], [5.914, 23.94, 20.026], [5.914, 23.929, 23.249], [4.297, 24.867, 21.554], [4.3, 26.722, 20.018], [4.299, 26.744, 23.239], [3.454, 3.515, 16.621], [0.207, 0.157, 16.627], [3.452, 10.224, 16.63], [0.225, 6.873, 16.624], [0.196, 13.591, 16.63], [0.364, 10.532, 16.665], [3.609, 7.163, 16.667], [3.592, 0.459, 16.67], [3.572, 13.902, 16.664], [0.369, 3.812, 16.668], [3.409, 0.183, 13.63], [3.409, 13.622, 13.63], [3.409, 6.902, 13.63], [0.176, 3.543, 13.63], [0.176, 10.262, 13.63], [0.399, 7.134, 13.587], [3.632, 3.774, 13.587], [0.399, 13.854, 13.587], [3.632, 10.494, 13.587], [0.399, 0.414, 13.587], [0.352, 13.805, 10.035], [3.585, 10.445, 10.035], [3.585, 3.726, 10.035], [0.352, 0.366, 10.035], [0.352, 7.085, 10.035], [0.575, 3.957, 10.089], [3.808, 0.597, 10.089], [0.575, 10.677, 10.089], [3.808, 7.317, 10.089], [-2.658, 14.037, 10.089], [0.528, 10.628, 7.068], [3.761, 7.268, 7.068], [3.761, 0.548, 7.068], [3.761, 13.988, 7.068], [0.528, 3.908, 7.068], [0.751, 0.78, 7.0], [0.751, 14.219, 7.0], [0.751, 7.5, 7.0], [3.984, 4.14, 7.0], [3.984, 10.86, 7.0]]}, "structure_after_dft": {"cell_A": [[6.466, 0.0, 0.0], [-3.233, 16.799, 0.0], [0.0, 0.0, 30.249]], "symbols": ["W", "S", "Se", "W", "S", "Se", "W", "S", "Se", "W", "S", "Se", "W", "S", "Se", "W", "S", "Se", "W", "S", "Se", "W", "S", "Se", "W", "S", "Se", "W", "S", "Se", "W", "S", "Se", "W", "S", "Se", "Bi", "Bi", "Bi", "Bi", "Bi", "Bi", "Bi", "Bi", "Bi", "Bi", "Bi", "Bi", "Bi", "Bi", "Bi", "Bi", "Bi", "Bi", "Bi", "Bi", "Bi", "Bi", "Bi", "Bi", "Bi", "Bi", "Bi", "Bi", "Bi", "Bi", "Bi", "Bi", "Bi", "Bi", "Bi", "Bi", "Bi", "Bi", "Bi", "Bi"], "positions_A": [[2.687, 10.865, 21.586], [2.678, 12.71, 20.024], [2.684, 12.754, 23.254], [5.919, 10.867, 21.58], [5.915, 12.717, 20.019], [5.914, 12.754, 23.251], [4.297, 13.669, 21.54], [4.304, 15.534, 19.997], [4.301, 15.543, 23.227], [2.685, 16.472, 21.526], [2.684, 18.353, 20.004], [2.68, 18.325, 23.241], [1.066, 19.274, 21.548], [1.069, 21.16, 20.038], [1.072, 21.117, 23.278], [7.532, 13.667, 21.544], [7.535, 15.528, 19.994], [7.535, 15.543, 23.227], [5.919, 16.472, 21.529], [5.909, 18.356, 20.014], [5.917, 18.327, 23.242], [4.297, 19.276, 21.559], [4.31, 21.162, 20.062], [4.301, 21.122, 23.285], [2.686, 22.073, 21.591], [2.685, 23.944, 20.068], [2.677, 23.929, 23.306], [1.065, 24.868, 21.602], [1.069, 26.722, 20.052], [1.071, 26.746, 23.289], [5.921, 22.073, 21.6], [5.904, 23.942, 20.085], [5.918, 23.932, 23.31], [4.296, 24.867, 21.619], [4.308, 26.715, 20.074], [4.3, 26.751, 23.297], [3.395, 3.497, 16.355], [0.206, 0.14, 16.352], [3.404, 10.221, 16.354], [0.222, 6.847, 16.356], [0.203, 13.602, 16.35], [0.341, 10.568, 16.785], [3.643, 7.177, 16.788], [3.623, 0.462, 16.798], [3.613, 13.908, 16.792], [0.331, 3.802, 16.787], [3.409, 0.183, 13.777], [3.409, 13.622, 13.777], [3.409, 6.902, 13.777], [0.176, 3.543, 13.777], [0.176, 10.262, 13.777], [0.399, 7.134, 13.333], [3.632, 3.774, 13.333], [0.399, 13.854, 13.333], [3.632, 10.494, 13.333], [0.399, 0.414, 13.333], [0.352, 13.805, 9.81], [3.585, 10.445, 9.81], [3.585, 3.726, 9.81], [0.352, 0.366, 9.81], [0.352, 7.085, 9.81], [0.575, 3.957, 10.263], [3.808, 0.597, 10.263], [0.575, 10.677, 10.263], [3.808, 7.317, 10.263], [-2.658, 14.037, 10.263], [0.528, 10.628, 7.258], [3.761, 7.268, 7.258], [3.761, 0.548, 7.258], [3.761, 13.988, 7.258], [0.528, 3.908, 7.258], [0.751, 0.78, 6.79], [0.751, 14.219, 6.79], [0.751, 7.5, 6.79], [3.984, 4.14, 6.79], [3.984, 10.86, 6.79]]}}], "notes_on_the_results": {"notes": ["in the first cell, the slab no longer has its crystal's structure, since two of its planes that were built 0.21 Å apart are now nearly level (0.03 Å apart)", "in the second cell, the slab no longer has its crystal's structure, since two of its planes that were built 0.21 Å apart have changed places, and lie 0.45 Å apart", "the sheet is polar, so its ionisation energy and affinity are those of the side that faces the contact; on the free sheet's far side the vacuum level differs from that side's by −0.71 eV, in r²SCAN+rVV10"]}, "run_times": ["starting structure from the learned potential PET-MAD, 2 runs (66 to 76 atoms): 30 s each on 16 vCPUs (Intel Xeon).", "r²SCAN+rVV10 relaxation in our DFT code, 2 runs (66 to 76 atoms): 1,213 to 2,725 s each on 16 vCPUs (AMD EPYC, Intel Xeon).", "r²SCAN+rVV10 single point in our DFT code (66 atoms): 249 s on 16 vCPUs (Intel Xeon).", "r²SCAN+rVV10 single points on the whole and its two parts in our DFT code, 2 runs (66 to 76 atoms): 344 to 368 s each on 16 vCPUs (AMD EPYC, Intel Xeon).", "r²SCAN+rVV10 single point in our DFT code (76 atoms): 72 s on 60 vCPUs (AMD EPYC)."]}